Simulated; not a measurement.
{"property": "core-level binding energies and their shifts (XPS)", "surface": "α-cristobalite SiO₂(101) with 2.4 OSiMe₃ and 2.4 OH per nm²", "species": "iPrOH (isopropanol), adsorbed whole. No atom of it is within bonding distance of the surface. It donates 1 hydrogen bond and accepts 1 hydrogen bond.", "structure_from": "r²SCAN+rVV10 in our DFT code relaxed it, after a search with a learned potential. It's the lowest structure found in which the adsorbate stays whole, and its reactions, which may lead lower, weren't searched for. In that functional it lies at -0.83 eV from the clean slab and the free adsorbate.", "series": ["Core levels after adsorption of water and the alcohols, ROH, on α-cristobalite SiO₂(101) with 2.4 OSiMe₃ and 2.4 OH per nm², changing the group R", "Core levels after adsorption of iPrOH on the metals, nitrides and oxides that meet in selective deposition, changing the surface", "Core levels after adsorption of iPrOH on α-cristobalite SiO₂(101), changing how the surface is ended"], "slab": "The slab was cut from the bulk crystal, with two sheets of tetrahedra. Its lowest layers are held at the bulk's places, and their cut bonds are capped with H. Its top was annealed with the learned potential PET-MAD-S 1.6, and r²SCAN+rVV10 then chose among several forms. SiMe₃ took the place of H in half of the silanols. Here its cell has 65 O, 36 Si, 56 H and 15 C in all, on 1.63 nm², which makes 0.61 of the added species per nm². The groups are crowded, and this is one of several ways to place them.", "definition": "A binding energy is the energy that takes one electron out of that atom's core shell, with the other electrons relaxed and the nuclei held, as in the main line of an X-ray photoelectron spectrum (XPS). It counts from the clean face's vacuum level, with the substrate's own lines held where they are on the clean face, as spectra are aligned in practice. A measured spectrum counts from the sample's Fermi level, and so lies several eV lower, so it's the distances between the lines here, the substrate's included, that compare with one. A shift is this line less the other, so that a positive one is a higher binding energy. Its initial-state part is the change in the depth of the shell's Kohn–Sham level without a hole, and its final-state part is the rest, which is negative where the hole is better screened. Satellites, multiplets and vibrations are left out.", "method": "Plane-wave PAW DFT in VASP 6.6.1, in r²SCAN, HSE06 and PBEsol, all on that one structure, with a cutoff of 450 eV, real-space projectors, Gaussian smearing of 0.05 eV, the Γ point, and the Coulomb kernel cut off across the vacuum. The PAW files are O, Si_GW, H and C. Each energy is the difference of two self-consistent total energies, with and without the hole (ΔSCF). The hole is spherical and has no spin, and the rest of the core is frozen. The runs have no spin. The electron leaves the slab. Our own classical correction turns the thin slab, with a hole in every cell, into a thick solid with one hole. It treats the hole as a charge in a layered dielectric (after Komsa and Pasquarello, Phys. Rev. Lett. 110, 095505, 2013), whose permittivity is the slab's own answer to a field in r²SCAN. With a hole the bands' fillings are held, with few or no empty bands, so VASP's warnings of too few bands and of their order are expected. The energy is minimised until a step gains under 3 meV, or for at most 16 steps (twice, if those still gain over 30), in PBEsol from the ground state's orbitals, and then in each other functional from the last one's. That aims at the state which grows out of the ground state, though where the hole pulls an empty level down, electrons can drift into it. Charges are Bader's, from critic2, and count the hole's own. They're only a rough guide to a shift, since a hole makes its atom's basin swell, and the border between two atoms of one element moves easily. So a species' gain of Bader electrons overstates what the hole draws from the slab, most of all where its atom is bonded to the surface. A bond here is a distance within about 0.4 Å of the sum of two covalent radii.", "scale": "The calculation gives only differences, so each functional is made to match one measured line of each element, which no shift depends on: O 1s at 539.9 eV in H2O gas (as given by Ozaki et al., 2016); C 1s at 290.84 eV in CH4 gas (as given by Wang and Chong, 2025); Si 2p3/2 at 107.1 eV in SiH4 gas (our estimate from the 107.3 eV that Ozaki et al., 2016 give for Si 2p, which we take for the doublet's centre).", "known_errors": "Our lab check was on OH, water and small molecules on oxides, half of them on TiO₂. r²SCAN missed 14 measured shifts between two lines of one element in one sample by 0.30 eV on average, or 11% of their mean size (HSE06 by 0.31 eV and PBEsol by 0.29 eV), and by 1.1 at most, and had the right sign in 14 of the 14 of 0.2 eV or more. It missed 4 distances between lines of unlike elements by 0.34 eV on average, or 0.16% (HSE06 by 0.26 eV and PBEsol by 0.53 eV), and by 0.5 at most. That met our own marks. It had no case like this one, with such a species on this sort of substrate, so these values' errors may be larger. On the molecules by which we chose the PAW files, r²SCAN's shifts differed on average from those of all-electron PySCF, whose whole core relaxes, by 0.03 eV for O (2%; 8 molecules; 0.05 eV in the final-state part alone), 0.05 eV for C (1%; 10 molecules; 0.03 eV in the final-state part alone) and 0.18 eV for Si (7%; 6 molecules; 0.11 eV in the final-state part alone). In tests on a few insulators and semiconductors, a line moved by 0.03 eV on average and 0.16 at most with the holes twice as far apart, at the same coverage (21 holes, in PBEsol); by 0.03 eV on average and 0.10 at most with a thicker slab (9 holes, in PBEsol); by 0.01 eV on average and 0.08 at most with a finer k-mesh (15 holes, in PBEsol); by 0.03 eV on average and 0.13 at most with a cutoff of 600 eV and exact projectors (9 holes, in r²SCAN). Between our thin slabs of one compound, the distance of the substrate's own lines from each other varies by up to about 0.4 eV (0.7 in SrTiO₃). No shift of a surface species from a free molecule was checked against measurements, and such a one also has the error of the face's vacuum level. The lines are for this coverage, and include the field of the species in the other cells. In three PBEsol tests outside metals, a quarter of the coverage moved a line by 0.14 to 0.37 eV, or 14 to 27% of the species' change to the vacuum level. A line also depends on its structure: bonds 0.02 Å shorter moved one molecule's Hf 4f by 0.22 eV.", "substrate": {"about": "Its own lines are of a hole on one atom near the clean slab's middle, which is only 7 Å under its outermost atoms, moved by their initial-state shifts to the mean of that element's atoms there.", "binding_energy_eV": {"Si 2p3/2": {"r²SCAN": 107.84, "HSE06": 107.87, "PBEsol": 107.58}, "O 1s": {"r²SCAN": 537.27, "HSE06": 537.23, "PBEsol": 537.22}}, "electronic_permittivity_in_the_slab's_middle_in_r²SCAN": 2.2, "change_of_the_vacuum_level_from_the_clean_face's_in_r²SCAN_eV": -0.1}, "lines": [{"line": "O 1s", "atom": "O1", "which_is": "O in iPrOH (which has no bond to the surface), bonded to H and C", "atoms_like_it_with_itself": 1, "bond_lengths_ang": {"H": [0.97], "C": [1.44]}, "hydrogen_bonds": ["accepted from O, 1.71 Å from the H", "donated to O, 2.05 Å from the H"], "height_over_the_clean_face's_outermost_heavy_atom_ang": -1.8, "binding_energy_eV": {"r²SCAN": 537.47, "HSE06": 537.45, "PBEsol": 537.49}, "shifts": [{"from": "the substrate's own line", "eV": {"r²SCAN": 0.2, "HSE06": 0.22, "PBEsol": 0.26}, "initial-state_part_in_r²SCAN_eV": 0.08, "final-state_part_in_r²SCAN_eV": 0.12}, {"from": "free iPrOH's O bonded to H and C", "eV": {"r²SCAN": -1.03, "HSE06": -1.05, "PBEsol": -1.08}, "initial-state_part_in_r²SCAN_eV": 0.28, "final-state_part_in_r²SCAN_eV": -1.31}], "in_r²SCAN": {"bader_charge_without_and_with_the_hole_e": [-1.19, -0.73], "species'_gain_of_bader_electrons_with_the_hole": 0.12, "correction_for_the_hole's_images_already_included_eV": 2.16}}, {"line": "C 1s", "atom": "C2", "which_is": "C in iPrOH (which has no bond to the surface), bonded to H, O and 2 C", "atoms_like_it_with_itself": 1, "bond_lengths_ang": {"H": [1.1], "O": [1.44], "C": [1.51, 1.52]}, "height_over_the_clean_face's_outermost_heavy_atom_ang": -0.9, "binding_energy_eV": {"r²SCAN": 291.34, "HSE06": 291.38, "PBEsol": 291.33}, "shifts": [{"from": "free iPrOH's C bonded to H, O and 2 C", "eV": {"r²SCAN": -0.92, "HSE06": -0.92, "PBEsol": -0.98}, "initial-state_part_in_r²SCAN_eV": 0.08, "final-state_part_in_r²SCAN_eV": -1.0}], "in_r²SCAN": {"bader_charge_without_and_with_the_hole_e": [0.48, -0.58], "species'_gain_of_bader_electrons_with_the_hole": 0.09, "correction_for_the_hole's_images_already_included_eV": 2.21}}, {"line": "C 1s", "atom": "C3", "which_is": "C in iPrOH (which has no bond to the surface), bonded to 3 H and C", "atoms_like_it_with_itself": 2, "bond_lengths_ang": {"H": [1.09, 1.09, 1.09], "C": [1.51]}, "height_over_the_clean_face's_outermost_heavy_atom_ang": -0.1, "binding_energy_eV": {"r²SCAN": 289.7, "HSE06": 289.71, "PBEsol": 289.67}, "shifts": [{"from": "free iPrOH's C bonded to 3 H and C (the mean of 2 such atoms, at 290.64 eV in r²SCAN, which lie from 290.56 to 290.73)", "eV": {"r²SCAN": -0.95, "HSE06": -0.95, "PBEsol": -1.0}, "initial-state_part_in_r²SCAN_eV": 0.0, "final-state_part_in_r²SCAN_eV": -0.95}], "in_r²SCAN": {"bader_charge_without_and_with_the_hole_e": [0.21, -1.11], "species'_gain_of_bader_electrons_with_the_hole": 0.07, "range_of_the_like_atoms'_initial-state_shifts_from_this_one_eV": [0.0, 0.05], "correction_for_the_hole's_images_already_included_eV": 2.26}}], "agreement_of_the_functionals": {"shifts_whose_sign_they_agree_on": 4, "shifts_whose_sign_they_disagree_on": 0, "their_mean_span": "0.06 eV, or 7% of the shifts' mean size"}, "clean_face's_top_atoms'_binding_energies_in_r²SCAN_eV": ["C bonded to 3 H and Si, 0.0 Å deep: 289.00", "O bonded to H and Si, 3.3 Å deep: 537.76", "O bonded to 2 Si, 2.7 Å deep: 536.72", "C bonded to 3 H and Si, 0.8 Å deep: 288.84", "C bonded to 3 H and Si, 1.9 Å deep: 288.60"], "structure": {"about": "In Å, with z along the outward normal. The atoms with lines are numbered, and the rest of the species and the slab's nearest atoms follow.", "cell_ang": [[12.857, 0.0, 0.0], [-2.052, 12.692, 0.0], [0.0, 0.0, 23.0]], "atoms": ["O1 0.00 0.00 0.00", "C2 -0.74 -0.86 0.88", "C3 0.28 -1.57 1.75", "C -1.73 -0.06 1.71", "H -1.20 0.66 2.34", "H -2.43 0.48 1.07", "H -2.31 -0.72 2.36", "H -1.28 -1.60 0.27", "H 1.01 -2.10 1.14", "H 0.80 -0.85 2.38", "H -0.21 -2.29 2.40", "H -0.63 0.55 -0.50", "H 1.08 -0.85 -1.02", "O -2.02 1.70 -1.48", "H 1.76 1.04 1.75", "H -0.69 -3.76 0.75", "H -0.86 2.40 0.85", "H -2.95 -2.87 1.72", "H -4.82 0.78 0.00", "O -1.22 -0.22 -2.97", "O 1.73 -1.46 -1.44", "H -2.27 2.60 -1.28", "H -4.96 -0.66 1.02", "H 0.05 -3.96 -0.83", "H -5.21 0.95 1.71", "C -0.64 -4.42 -0.11", "H 3.57 -0.50 1.42", "Si -2.03 1.17 -3.03", "C -5.38 0.33 0.82", "O 1.63 2.42 -0.94", "H -1.63 -4.45 -0.56", "O -2.26 -2.60 -2.50", "H 1.63 -5.06 1.88", "C -0.36 3.37 0.86", "C 2.13 2.06 1.88", "H -0.54 3.82 1.84"]}, "run_times": ["the ground state of a slab in VASP, in PBEsol and then r²SCAN and then HSE06, with its answer to a field (172 atoms): 1,594 s on 16 vCPUs (AMD EPYC).", "a core hole of a slab in VASP, in PBEsol and then r²SCAN and then HSE06, 3 runs (172 atoms): 884 to 1,031 s each on 16 vCPUs (AMD EPYC)."]}